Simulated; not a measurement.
{"formula": "MgZnS2", "space_group": "P-4m2", "property": "point defect", "of": {"defect": "Mg vacancy"}, "method": {"name": "r²SCAN supercell at one k-point, searched from several starting structures in PBEsol, corrected for its size, and set against HSE06's band edges", "program": "VASP 6.6.1, with our DFT code for the band edges and the permittivity, and pydefect 0.10.1 for the correction", "known_error": "This sort of defect wasn't checked systematically, but donors' levels deeper than 0.1 eV were 0.4 eV from measured ones on average, and anion vacancies' 0.6 eV, and localised holes were up to 0.8 eV too deep; formation energies were 0.5 eV off for Schottky and Frenkel pairs, nearly all in halides, and a like calculation of neutral oxygen vacancies was 0.8 eV off."}, "notes": ["Charges from +4 to −2 were calculated, in a supercell of 48 atoms whose images lie 10.3 Å apart. There, at one mean-value k-point, away from Γ, VASP relaxed 44 defect structures with PBEsol, and then, with r²SCAN, the best at each charge that the defect held. A relaxation stops, often at its first step in the second functional, once it is predicted to gain under 4 meV more in the first or 8 meV in the second, and that gain is counted. One that runs out of steps may have up to 50 meV left. The size correction (after Kumagai and Oba) uses a static permittivity of 7.2 to 7.5 by axis.", "The remaining notes are on the crystal's structure and ground state.", "The gap in r²SCAN is typically 20 to 30% too narrow, by our tests."], "caution": "Some of these results are doubtful; see the notes after them.", "values": {"host_band_gap_eV": 3.81, "stable_charges": [3, 2, 0, -1, -2], "further_charges_may_be_stable": true, "transition_levels": [{"charges": "+3/+2", "above_valence_band_eV": 0.12, "below_conduction_band_eV": 3.68}, {"charges": "+2/0", "above_valence_band_eV": 0.93, "below_conduction_band_eV": 2.88}, {"charges": "0/-1", "above_valence_band_eV": null, "below_conduction_band_eV": null}, {"charges": "-1/-2", "above_valence_band_eV": 1.98, "below_conduction_band_eV": 1.83, "kind": "hole localised at the defect"}], "formation_energy_with_fermi_level_at_valence_band_top_eV": {"+4": 0.69, "+3": 0.64, "+2": 0.76, "0": 2.62, "-1": 3.67, "-2": 5.65}, "formation_energy_with_fermi_level_in_mid_gap_eV": 1.77, "growth_for_these_energies": {"favours_the_defect": "most", "chemical_potentials_from_elements_at_0_K_eV": {"Mg": -3.35}, "in_equilibrium_with": ["the phases into which the crystal would decompose, in its place", "elemental S", "solid MgS from the Materials Project"]}, "opposite_growth": {"chemical_potentials_from_elements_at_0_K_eV": {"Mg": -1.39}, "in_equilibrium_with": ["the phases into which the crystal would decompose, in its place", "elemental Zn", "solid MgS from the Materials Project", "solid ZnS from the Materials Project"], "adds_to_formation_energy_eV": 1.96}, "unpaired_electrons": {"+3": 1, "+2": 0, "0": 0, "-1": 1, "-2": 0}, "capture_of_a_carrier": {"charge_before": -1, "captures": "electron", "zero_phonon_line_eV": 1.83, "relaxation_energy_eV": 0.56, "mean_phonon_energy_meV": 29, "huang_rhys_factor": 19.5, "classical_barrier_to_nonradiative_capture_eV": 0.71, "emission_peak_if_radiative_eV": 1.26, "emission_width_at_300_K_eV": 0.42}}, "structure": {"cell": {"a": 3.901, "c": 5.545}, "sites": [["Mg", "1a", 0, 0, 0], ["Zn", "1c", 0.5, 0.5, 0.5], ["S", "2g", 0, 0.5, 0.2626]], "relaxed_in": "r²SCAN", "starting_structure": "a calculated one from the Materials Project"}, "ground_state": {"method": "r²SCAN", "program": "our DFT code", "energy_above_hull_meV_per_atom": 31, "magnetic_order": "none"}, "notes_on_the_results": {"notes": ["Aligned by the mean electrostatic potential, HSE06's valence-band top lies 0.46 eV below r²SCAN's, and its conduction-band bottom 0.13 eV above r²SCAN's, whose gap is 3.22 eV with the supercell's settings. Unless it is said below, a deep level stays put while those edges move, so its depth changes by that edge's shift.", "The level (+2/0) takes more than one electron at once, and there the charge +1 lies at most 0.93 eV higher (which is what a free hole adds to the charge of 0), so the size of any negative U isn't known. The level (0/−1) isn't settled, since if the localised hole comes out too deep, it comes out too near the valence band. The crossing (0/−2) doesn't depend on that, and lies 1.52 eV above the valence-band top. At the level (−1/−2) the hole is localised on a single S (one with 1 Mg and 2 Zn neighbours). Its energy is taken from the orbital that it empties, in the distorted cell with that orbital filled, since r²SCAN would spread it out, and moves with the valence-band top from r²SCAN to HSE06.", "At a charge of −2, its 4 nearest S (at first 2.43 Å away) move about 0.05 Å inwards. At a charge of 0, one S atom nearby moves 1.0 Å, and then has 1 S at 2.11 Å, 1 Zn at 2.39 Å and 1 Mg at 2.47 Å, while one other S atom moves 0.9 Å. At a charge of +2, one S atom nearby moves 2.2 Å, into the empty site, and then has 2 S at 2.09 Å. At a charge of +3, with one unpaired electron and 84% of the atoms' spin on two S, one S atom nearby moves 2.4 Å, into the empty site, and then has 2 S at 2.08 Å. At a charge of −1 the defect has the localised hole. 71% of its orbital is on one S. The S's 2 bonds to Zn, of 2.27 Å, lengthen by 0.11 Å, and its bond to Mg, of 2.37 Å, lengthens by 0.11 Å. The S moves 0.25 Å relative to those neighbours.", "At a charge of +4 it or the atoms near it can rearrange, but the best such structure that was found misses being stable by 0.05 eV where it comes nearest: one S atom nearby moves 2.0 Å, into the empty site, and then has 2 S at 1.99 to 2.11 Å, while one other S atom moves 1.9 Å towards the site, and 4 atoms have between them formed 3 S–S bonds of 1.99 to 2.11 Å.", "These energies put the crystal 31 meV per atom above its competing phases of other formulas, so it is taken as level with them, which narrows the chemical potentials' range or fixes them.", "At a charge of −1 the defect can capture an electron from the conduction-band bottom, which frees 1.83 eV. The atoms then move, by 3.1 amu^½ Å in mass-weighted distance, and give 0.56 eV to phonons, so the emission peaks at 1.26 eV. Of that relaxation, 0.19 eV is the correction for the cell's size, mostly for the ions' polarisation beyond it. The motion and its forces are only those within the cell. By the forces that set off that motion, the phonons' mean energy is 29 meV, and so the Huang–Rhys factor is 19. That makes the band 0.30 eV wide at half its height in the cold, and 0.42 eV at 300 K. The two states' parabolas cross 0.71 eV up, which is the classical barrier to capture without light. Any error in HSE06's gap passes into these energies. Stiff modes rule the phonons' mean energy, so the Huang–Rhys factor is a lower bound. In our tests in GaN, this method's emission peaks were 0.15 to 0.9 eV too low.", "At a charge of 0 or above, the vacancy's holes can bond the anions around it in many ways. So further starting structures brought those anions together, or moved one towards the empty site. The most promising new structures, if any, were also relaxed in r²SCAN, and count where it finds them clearly lower. A still lower one isn't ruled out. That near the valence-band top, and at so high a charge, (+3/+2) may not lie in the gap at all, given the error of the correction for the cell's size.", "These numbers aren't settled, and are only for information. Counted from the valence-band top, the runs put the level (0/−1) at 1.05 eV.", "With the Fermi level less than 0.98 eV below the conduction-band bottom its energy is below zero, so it would form until it had pushed the Fermi level back.", "The size correction reaches 3.0 eV, so the energy at a charge of +4 and +3 is less sure. The level (+3/+2) lies inside r²SCAN's own valence band, and would leave the gap if it moved with that edge to HSE06's. Only the nearest neighbours are listed, so longer bonds may be left out. HSE06 often makes so wide a gap too narrow, by a few tenths of an eV or, in the widest, by over 2 eV, so levels may lie further from one edge or both than is given, and one just inside the true gap may be missed. The edges' error also passes into the formation energies of charged states, and of those with a shallow or localised carrier."]}, "run_times": {"this_property": ["Our DFT code, r²SCAN single point (4 atoms, 96 k-points): 4 s on 4 vCPUs (AMD EPYC).", "Our DFT code, HSE06 single point (4 atoms, 64 k-points): 4 s on 16 vCPUs (AMD EPYC).", "Our DFT code, r²SCAN single point with band energies (4 atoms, 216 k-points, bands at 4 k-points): 5 s on 4 vCPUs (Intel Xeon 6975P-C).", "Our DFT code, r²SCAN DFPT Γ-point phonons, permittivity and Born charges with their ground state (4 atoms, 96 k-points, further k-points of its own for the field's response): 24 s on 4 vCPUs (Intel Xeon 6975P-C).", "pydefect, finite-size charge corrections, 49 runs: 2 to 4 s each on 4 vCPUs, summing to 1.8 min.", "Its runs, timed or not, include those on the perfect crystal, and any on an element, but not those behind its hull of competing phases."]}}